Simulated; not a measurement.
{"formula": "BaTmPuO6", "space_group": "P-31c", "property": "magnetic ground state among collinear orders", "method": {"name": "r²SCAN", "program": "our DFT code", "known_error": "On compounds of Ce, Yb and the actinides in our tests, it told rightly whether a magnet has a net moment or is an antiferromagnet in 29 of 41, and gave moments to 30 of 43 that have no magnetic order."}, "notes": ["The moments are spins alone, and a site's is that within a sphere whose radius is about 0.4 of its atom's shortest bond.", "The values with spin–orbit coupling rest on a further run, with no atom moved and the spins started along c. All the others leave it out. That run, and the one without it on the same k-points, are VASP's in r²SCAN, since our DFT code can't add it with our PAW files that hold 4f electrons in the core. VASP's hold them there too. A small change in an actinide's spin doesn't show that the coupling matters little.", "Tm is calculated as trivalent, with its 4f electrons held in the core, so their moment and levels are left out. Its PAW file is pslibrary's, regenerated with an added f projector that was set by agreement with VASP.", "Tm's empty 4f level may really lie below the conduction band, and narrow the gap.", "A partly filled 5f shell has several states in r²SCAN, and a calculation can end in one that is up to 0.1 eV per atom above the lowest, with another gap and another ranking of the magnetic orders.", "The moments on plutonium are the spins alone, without the orbital moment, which opposes the spin and is usually as large or larger. The real moments on plutonium, and their order, may be quite different, or they may vanish.", "r²SCAN puts the filled 5f levels of plutonium too high and the empty ones too low, so the real gap may be much wider than r²SCAN's, as it was by 1.5 to 2 eV in our tests of three dioxides.", "With spin–orbit coupling a gap in r²SCAN is usually too narrow, so it needn't be nearer the real one than the gap without.", "The ground state's values with spin–orbit coupling are our DFT code's without it, plus the changes that VASP finds in r²SCAN, since our DFT code can't add it with our PAW files that hold 4f electrons in the core."], "caution": "Some of these results are doubtful; see the notes after them.", "values": {"magnetic_order_without_4f_moments": "ferromagnetic", "kind_of_order_is_decided_in_this_method": false, "net_moment_without_4f_moments_μB_per_formula_unit": 1.0, "magnetisation_without_4f_moments_T": 0.075, "site_moments_without_4f_moments_μB": {"Pu": 1.16, "O": -0.06}, "with_spin_orbit": {"sizes_of_spin_moments_without_4f_moments_μB": {"Pu": 1.08}, "net_spin_moment_without_4f_moments_μB_per_formula_unit": 0.95}, "without_it_on_the_same_k_points": {"sizes_of_spin_moments_without_4f_moments_μB": {"Pu": 1.15}, "net_spin_moment_without_4f_moments_μB_per_formula_unit": 1.0}}, "structure": {"cell": {"a": 5.721, "c": 11.011}, "sites": [["Ba", "2b", 0, 0, 0], ["Tm", "2c", "1/3", "2/3", 0.25], ["Pu", "2d", "2/3", "1/3", 0.25], ["O", "12i", 0.0277, 0.3891, 0.6503]], "relaxed_in": "r²SCAN", "starting_structure": "a calculated one from the Alexandria database"}, "ground_state": {"method": "r²SCAN", "program": "our DFT code", "energy_above_hull_meV_per_atom": 65}, "notes_on_the_results": {"notes": ["The magnetic order is undecided, since the lowest states are too close to rank with confidence. One of them has opposed spins and no net moment, and the values are for another.", "This is the lowest state found from seven collinear starts. The gap depends on the order: in r²SCAN and on the same k-points, another state, with opposed spins and no net moment, has a gap that is 0.08 eV wider.", "The ground state's band edges weren't searched for again with spin–orbit coupling, so its gap with that may be too wide."]}}